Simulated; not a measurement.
{"material": "Al₀.₈₁₂₅Ga₀.₁₈₇₅N/Al₀.₁₈₇₅Ga₀.₈₁₂₅N on AlN(0001)", "family": "junctions of wurtzite nitrides and oxides", "design": {"substrate": "AlN", "face": "0001", "first": "Al0.8125Ga0.1875N", "second": "Al0.1875Ga0.8125N"}, "junction": "Al₀.₈₁₂₅Ga₀.₁₈₇₅N/Al₀.₁₈₇₅Ga₀.₈₁₂₅N on AlN(0001)", "substrate": "AlN", "face": "0001", "method": "VASP. Each layer is strained to the substrate's lattice and relaxed in r²SCAN+rVV10. Its band edges are HSE06's, plus the shift that spin–orbit coupling gives the valence edge in r²SCAN. A superlattice of the two, relaxed in r²SCAN, lines them up. An alloy's conduction edge is the centre of its lowest unfolded valley.", "check_against_measurements": {"summary": "Against ten measured wurtzite junctions, all with GaN or ZnO as one side, changes in the barrier for holes were worse than predicting none. That comes from ScAlN on GaN, which missed a second-hand value (Jin et al., 2020, as quoted by Lonergan et al., 2026) by 0.79 eV. Our DFT code gives the same barrier within 0.01, and the cause is unchecked. Scandium was left out of these rules after that was seen. The other nine missed by 0.07 on average, where their measured barriers average only 0.11 and none is over 0.25, so they miss the bar too. Of four barriers for electrons, two came out at about half the measured value, and one at over twice it. Larger barriers are unchecked, and the gaps weren't scored.", "properties": {"barrier for electrons": {"bar": "missed, with only four measured junctions against the six needed, which were 0.18 eV off on barriers that average 0.33", "least_change_taken_as_resolved": "0.35 eV"}, "barrier for holes": {"bar": "missed, with an error in a change of 0.25 eV, or 0.09 without one junction with scandium, where predicting no change has 0.17 and the bar is half of that", "least_change_taken_as_resolved": "0.35 eV"}}, "failed": {"barrier for holes, counting one junction with scandium, which was then left out of the family": "an error in a change of 0.25 eV, against a bar of 0.09 and 0.17 for predicting no change"}}, "limits": "The atoms are at rest and the interfaces abrupt. Each layer is taken as coherent and uniform, whether or not it could be grown so. This method's gaps are mostly too small, by up to about 0.3 eV in cubic III–V compounds, 0.5 in cubic II–VI ones and 0.9 in ZnO, so it can close a narrow gap that is really open. On this polar face the layers' polarisation gives them fields. The barriers are the steps at the interfaces, without those. An alloy's small cell can split its top valence bands without any strain, which lifts its valence edge. The small cell also mixes the valleys, so the conduction edge can lie 0.3 eV above the cell's lowest level, and is then uncertain by about 0.1. The line-up is the mean over two cuts of the alloy's cell, of which the first is shown.", "definition": "A barrier is the step in energy that a carrier meets in passing from the first layer into the second, as the mean of the superlattice's two interfaces. For electrons it is the second layer's conduction edge less the first's, and for holes the first layer's valence edge less the second's.", "barriers_eV": {"HSE06": {"electrons": -0.84, "holes": -0.649}, "HSE06 with spin–orbit coupling": {"electrons": -0.84, "holes": -0.646}}, "alignment_as_calculated": "of type I, with both carriers in the second layer", "fields_along_0001_in_the_superlattices_layers_MV_per_cm": [3.4, -3.4], "first_layer": {"material": "Al0.8125Ga0.1875N", "cell": "one special quasirandom structure of 32 atoms", "unstrained_a_by_Vegards_law_A": 3.117, "mean_strain_in_plane_percent": -0.48, "strain_along_growth_axis_percent": 0.36, "mean_tensile_stress_in_plane_GPa": -2.2, "mean_bond_lengths_A": {"Al–N": 1.886, "Ga–N": 1.936}, "band_gap_eV": {"HSE06": 5.183, "HSE06 with spin–orbit coupling": 5.18}, "HSE06_valleys_above_conduction_edge_eV": {"Γ": [0.0], "U": [0.96, 0.95, 0.95], "K": [1.15], "M": [1.86, 1.8, 1.8]}, "r2SCAN_splitting_of_top_two_valence_bands_by_strain_and_the_cells_low_symmetry_eV": 0.014, "structure_before_relaxing": {"cell_A": [[6.204, 0.0, 0.0], [-3.102, 5.373, 0.0], [0.0, 0.0, 10.049]], "symbols": ["Al", "N", "Al", "N", "Al", "N", "Al", "N", "Al", "N", "Al", "N", "Al", "N", "Ga", "N", "Ga", "N", "Al", "N", "Al", "N", "Al", "N", "Ga", "N", "Al", "N", "Al", "N", "Al", "N"], "positions_A": [[-0.0, 1.791, 1.256], [-0.0, 1.791, 3.14], [1.551, 0.895, 3.768], [1.551, 0.895, 0.628], [-0.0, 1.791, 6.281], [-0.0, 1.791, 8.165], [1.551, 0.895, 8.793], [1.551, 0.895, 5.653], [-1.551, 4.477, 1.256], [-1.551, 4.477, 3.14], [-0.0, 3.582, 3.768], [-0.0, 3.582, 0.628], [-1.551, 4.477, 6.281], [-1.551, 4.477, 8.165], [-0.0, 3.582, 8.793], [-0.0, 3.582, 5.653], [3.102, 1.791, 1.256], [3.102, 1.791, 3.14], [4.653, 0.895, 3.768], [4.653, 0.895, 0.628], [3.102, 1.791, 6.281], [3.102, 1.791, 8.165], [4.653, 0.895, 8.793], [4.653, 0.895, 5.653], [1.551, 4.477, 1.256], [1.551, 4.477, 3.14], [3.102, 3.582, 3.768], [3.102, 3.582, 0.628], [1.551, 4.477, 6.281], [1.551, 4.477, 8.165], [3.102, 3.582, 8.793], [3.102, 3.582, 5.653]]}, "structure_after_relaxing": {"cell_A": [[6.204, 0.0, 0.0], [-3.102, 5.373, 0.0], [0.0, 0.0, 10.056]], "symbols": ["Al", "N", "Al", "N", "Al", "N", "Al", "N", "Al", "N", "Al", "N", "Al", "N", "Ga", "N", "Ga", "N", "Al", "N", "Al", "N", "Al", "N", "Ga", "N", "Al", "N", "Al", "N", "Al", "N"], "positions_A": [[0.002, 1.785, 1.258], [-0.001, 1.787, 3.159], [1.547, 0.893, 3.771], [1.517, 0.876, 0.622], [0.001, 1.789, 6.264], [0.003, 1.753, 8.15], [1.548, 0.894, 8.776], [1.551, 0.895, 5.663], [-1.556, 4.482, 1.258], [-1.555, 4.479, 3.159], [-0.006, 3.578, 3.767], [-0.032, 3.563, 0.682], [-1.552, 4.479, 6.264], [-1.583, 4.499, 8.15], [-0.003, 3.58, 8.783], [-0.003, 3.58, 5.667], [3.103, 1.792, 1.252], [3.103, 1.791, 3.209], [4.657, 0.9, 3.784], [4.688, 0.916, 0.598], [3.1, 1.79, 6.272], [3.098, 1.789, 8.176], [4.654, 0.897, 8.762], [4.652, 0.899, 5.674], [1.559, 4.482, 1.266], [1.554, 4.479, 3.22], [3.108, 3.583, 3.784], [3.137, 3.602, 0.598], [1.551, 4.477, 6.26], [1.581, 4.495, 8.153], [3.104, 3.582, 8.762], [3.104, 3.58, 5.674]]}}, "second_layer": {"material": "Al0.1875Ga0.8125N", "cell": "one special quasirandom structure of 32 atoms", "unstrained_a_by_Vegards_law_A": 3.167, "mean_strain_in_plane_percent": -2.05, "strain_along_growth_axis_percent": 1.1, "mean_tensile_stress_in_plane_GPa": -9.9, "mean_bond_lengths_A": {"Al–N": 1.876, "Ga–N": 1.926}, "band_gap_eV": {"HSE06": 3.694, "HSE06 with spin–orbit coupling": 3.693}, "HSE06_valleys_above_conduction_edge_eV": {"Γ": [0.0], "U": [1.72, 1.75, 1.72], "K": [2.28], "M": [2.92, 2.97, 2.92]}, "r2SCAN_splitting_of_top_two_valence_bands_by_strain_and_the_cells_low_symmetry_eV": 0.01, "structure_before_relaxing": {"cell_A": [[6.204, 0.0, 0.0], [-3.102, 5.373, 0.0], [0.0, 0.0, 10.413]], "symbols": ["Al", "N", "Ga", "N", "Ga", "N", "Ga", "N", "Ga", "N", "Ga", "N", "Ga", "N", "Ga", "N", "Al", "N", "Ga", "N", "Ga", "N", "Ga", "N", "Ga", "N", "Al", "N", "Ga", "N", "Ga", "N"], "positions_A": [[-0.0, 1.791, 1.302], [-0.0, 1.791, 3.254], [1.551, 0.895, 3.905], [1.551, 0.895, 0.651], [-0.0, 1.791, 6.508], [-0.0, 1.791, 8.46], [1.551, 0.895, 9.111], [1.551, 0.895, 5.857], [-1.551, 4.477, 1.302], [-1.551, 4.477, 3.254], [-0.0, 3.582, 3.905], [-0.0, 3.582, 0.651], [-1.551, 4.477, 6.508], [-1.551, 4.477, 8.46], [-0.0, 3.582, 9.111], [-0.0, 3.582, 5.857], [3.102, 1.791, 1.302], [3.102, 1.791, 3.254], [4.653, 0.895, 3.905], [4.653, 0.895, 0.651], [3.102, 1.791, 6.508], [3.102, 1.791, 8.46], [4.653, 0.895, 9.111], [4.653, 0.895, 5.857], [1.551, 4.477, 1.302], [1.551, 4.477, 3.254], [3.102, 3.582, 3.905], [3.102, 3.582, 0.651], [1.551, 4.477, 6.508], [1.551, 4.477, 8.46], [3.102, 3.582, 9.111], [3.102, 3.582, 5.857]]}, "structure_after_relaxing": {"cell_A": [[6.204, 0.0, 0.0], [-3.102, 5.373, 0.0], [0.0, 0.0, 10.397]], "symbols": ["Al", "N", "Ga", "N", "Ga", "N", "Ga", "N", "Ga", "N", "Ga", "N", "Ga", "N", "Ga", "N", "Al", "N", "Ga", "N", "Ga", "N", "Ga", "N", "Ga", "N", "Al", "N", "Ga", "N", "Ga", "N"], "positions_A": [[-0.0, 1.789, 1.3], [-0.0, 1.792, 3.18], [1.552, 0.903, 3.887], [1.554, 0.933, 0.688], [0.0, 1.788, 6.511], [-0.0, 1.788, 8.449], [1.553, 0.898, 9.13], [1.551, 0.898, 5.828], [-1.553, 4.476, 1.319], [-1.584, 4.458, 3.262], [-0.0, 3.575, 3.899], [0.0, 3.545, 0.663], [-1.558, 4.475, 6.495], [-1.553, 4.481, 8.443], [-0.0, 3.583, 9.116], [0.0, 3.579, 5.839], [3.102, 1.792, 1.312], [3.102, 1.831, 3.203], [4.652, 0.903, 3.887], [4.65, 0.933, 0.688], [3.102, 1.796, 6.498], [3.102, 1.791, 8.438], [4.651, 0.898, 9.13], [4.653, 0.898, 5.828], [1.553, 4.476, 1.319], [1.585, 4.458, 3.262], [3.102, 3.574, 3.89], [3.102, 3.542, 0.659], [1.558, 4.475, 6.495], [1.553, 4.481, 8.443], [3.102, 3.58, 9.119], [3.102, 3.579, 5.778]]}}, "superlattice_before_relaxing": {"cell_A": [[6.204, 0.0, 0.0], [-3.102, 5.373, 0.0], [0.0, 0.0, 30.68]], "symbols": ["Al", "N", "Al", "N", "Al", "N", "Al", "N", "Al", "N", "Al", "N", "Al", "N", "Ga", "N", "Ga", "N", "Al", "N", "Al", "N", "Al", "N", "Ga", "N", "Al", "N", "Al", "N", "Al", "N", "Al", "N", "Al", "N", "Al", "N", "Al", "N", "Ga", "N", "Al", "N", "Ga", "N", "Al", "N", "Al", "N", "Ga", "N", "Ga", "N", "Ga", "N", "Ga", "N", "Ga", "N", "Ga", "N", "Ga", "N", "Al", "N", "Ga", "N", "Ga", "N", "Ga", "N", "Ga", "N", "Al", "N", "Ga", "N", "Ga", "N", "Al", "N", "Ga", "N", "Ga", "N", "Ga", "N", "Al", "N", "Ga", "N", "Ga", "N", "Al", "N"], "positions_A": [[0.002, 1.785, 1.258], [-0.001, 1.787, 3.159], [1.547, 0.893, 3.771], [1.517, 0.876, 0.622], [0.001, 1.789, 6.264], [0.003, 1.753, 8.15], [1.548, 0.894, 8.776], [1.551, 0.895, 5.663], [-1.556, 4.482, 1.258], [-1.555, 4.479, 3.159], [-0.006, 3.578, 3.767], [-0.032, 3.563, 0.682], [-1.552, 4.479, 6.264], [-1.583, 4.499, 8.15], [-0.003, 3.58, 8.783], [-0.003, 3.58, 5.667], [3.103, 1.792, 1.252], [3.103, 1.791, 3.209], [4.657, 0.9, 3.784], [4.688, 0.916, 0.598], [3.1, 1.79, 6.272], [3.098, 1.789, 8.176], [4.654, 0.897, 8.762], [4.652, 0.899, 5.674], [1.559, 4.482, 1.266], [1.554, 4.479, 3.22], [3.108, 3.583, 3.784], [3.137, 3.602, 0.598], [1.551, 4.477, 6.26], [1.581, 4.495, 8.153], [3.104, 3.582, 8.762], [3.104, 3.58, 5.674], [0.002, 1.785, 11.313], [-0.001, 1.787, 13.215], [1.547, 0.893, 13.826], [1.517, 0.876, 10.678], [-1.556, 4.482, 11.313], [-1.555, 4.479, 13.215], [-0.006, 3.578, 13.823], [-0.032, 3.563, 10.737], [3.103, 1.792, 11.307], [3.103, 1.791, 13.265], [4.657, 0.9, 13.84], [4.688, 0.916, 10.654], [1.559, 4.482, 11.321], [1.554, 4.479, 13.276], [3.108, 3.583, 13.84], [3.137, 3.602, 10.654], [-0.0, 1.789, 16.384], [-0.0, 1.792, 18.264], [1.552, 0.903, 18.97], [1.554, 0.933, 15.772], [0.0, 1.788, 21.594], [-0.0, 1.788, 23.533], [1.553, 0.898, 24.214], [1.551, 0.898, 20.912], [-1.553, 4.476, 16.403], [-1.584, 4.458, 18.345], [-0.0, 3.575, 18.983], [0.0, 3.545, 15.747], [-1.558, 4.475, 21.579], [-1.553, 4.481, 23.527], [-0.0, 3.583, 24.2], [0.0, 3.579, 20.923], [3.102, 1.792, 16.396], [3.102, 1.831, 18.286], [4.652, 0.903, 18.97], [4.65, 0.933, 15.772], [3.102, 1.796, 21.582], [3.102, 1.791, 23.522], [4.651, 0.898, 24.214], [4.653, 0.898, 20.912], [1.553, 4.476, 16.403], [1.585, 4.458, 18.345], [3.102, 3.574, 18.973], [3.102, 3.542, 15.742], [1.558, 4.475, 21.579], [1.553, 4.481, 23.527], [3.102, 3.58, 24.202], [3.102, 3.579, 20.862], [-0.0, 1.789, 26.781], [-0.0, 1.792, 28.661], [1.552, 0.903, 29.368], [1.554, 0.933, 26.169], [-1.553, 4.476, 26.8], [-1.584, 4.458, 28.743], [-0.0, 3.575, 29.38], [0.0, 3.545, 26.144], [3.102, 1.792, 26.793], [3.102, 1.831, 28.684], [4.652, 0.903, 29.368], [4.65, 0.933, 26.169], [1.553, 4.476, 26.8], [1.585, 4.458, 28.743], [3.102, 3.574, 29.371], [3.102, 3.542, 26.14]]}, "superlattice_after_relaxing": {"cell_A": [[6.204, 0.0, 0.0], [-3.102, 5.373, 0.0], [0.0, 0.0, 30.68]], "symbols": ["Al", "N", "Al", "N", "Al", "N", "Al", "N", "Al", "N", "Al", "N", "Al", "N", "Ga", "N", "Ga", "N", "Al", "N", "Al", "N", "Al", "N", "Ga", "N", "Al", "N", "Al", "N", "Al", "N", "Al", "N", "Al", "N", "Al", "N", "Al", "N", "Ga", "N", "Al", "N", "Ga", "N", "Al", "N", "Al", "N", "Ga", "N", "Ga", "N", "Ga", "N", "Ga", "N", "Ga", "N", "Ga", "N", "Ga", "N", "Al", "N", "Ga", "N", "Ga", "N", "Ga", "N", "Ga", "N", "Al", "N", "Ga", "N", "Ga", "N", "Al", "N", "Ga", "N", "Ga", "N", "Ga", "N", "Al", "N", "Ga", "N", "Ga", "N", "Al", "N"], "positions_A": [[0.002, 1.791, 1.273], [-0.0, 1.79, 3.167], [1.547, 0.891, 3.779], [1.517, 0.878, 0.652], [0.002, 1.789, 6.274], [0.003, 1.754, 8.156], [1.549, 0.895, 8.788], [1.551, 0.894, 5.667], [-1.556, 4.474, 1.256], [-1.554, 4.475, 3.156], [-0.005, 3.58, 3.78], [-0.033, 3.558, 0.66], [-1.551, 4.48, 6.277], [-1.582, 4.499, 8.158], [-0.002, 3.581, 8.803], [-0.002, 3.581, 5.673], [3.103, 1.797, 1.266], [3.103, 1.793, 3.216], [4.658, 0.898, 3.792], [4.69, 0.918, 0.628], [3.1, 1.79, 6.283], [3.099, 1.79, 8.181], [4.655, 0.898, 8.776], [4.653, 0.897, 5.678], [1.559, 4.473, 1.262], [1.555, 4.477, 3.216], [3.108, 3.584, 3.795], [3.138, 3.598, 0.575], [1.552, 4.478, 6.275], [1.582, 4.495, 8.162], [3.105, 3.583, 8.778], [3.105, 3.581, 5.679], [0.002, 1.784, 11.33], [-0.0, 1.785, 13.225], [1.547, 0.896, 13.851], [1.517, 0.876, 10.684], [-1.556, 4.485, 11.332], [-1.554, 4.483, 13.229], [-0.006, 3.578, 13.836], [-0.033, 3.564, 10.751], [3.103, 1.791, 11.324], [3.103, 1.79, 13.274], [4.658, 0.903, 13.864], [4.689, 0.918, 10.661], [1.56, 4.485, 11.338], [1.554, 4.483, 13.288], [3.108, 3.583, 13.85], [3.138, 3.603, 10.665], [0.001, 1.791, 16.369], [0.001, 1.793, 18.254], [1.552, 0.904, 18.952], [1.551, 0.933, 15.746], [-0.001, 1.788, 21.581], [-0.001, 1.787, 23.528], [1.553, 0.897, 24.203], [1.55, 0.898, 20.902], [-1.552, 4.476, 16.389], [-1.584, 4.458, 18.337], [0.0, 3.575, 18.967], [-0.003, 3.544, 15.722], [-1.56, 4.476, 21.563], [-1.555, 4.48, 23.521], [-0.001, 3.582, 24.188], [-0.0, 3.578, 20.915], [3.101, 1.793, 16.376], [3.101, 1.831, 18.274], [4.652, 0.903, 18.949], [4.653, 0.935, 15.754], [3.102, 1.796, 21.565], [3.102, 1.79, 23.516], [4.65, 0.897, 24.206], [4.653, 0.898, 20.9], [1.552, 4.475, 16.383], [1.584, 4.457, 18.333], [3.101, 3.574, 18.955], [3.105, 3.543, 15.726], [1.558, 4.476, 21.563], [1.553, 4.48, 23.521], [3.101, 3.579, 24.194], [3.101, 3.578, 20.851], [0.0, 1.789, 26.773], [0.002, 1.792, 28.658], [1.548, 0.9, 29.371], [1.553, 0.933, 26.167], [-1.553, 4.476, 26.79], [-1.583, 4.458, 28.74], [-0.004, 3.572, 29.381], [-0.0, 3.544, 26.141], [3.1, 1.79, 26.789], [3.098, 1.829, 28.689], [4.655, 0.904, 29.359], [4.649, 0.932, 26.171], [1.551, 4.474, 26.795], [1.582, 4.455, 28.749], [3.104, 3.574, 29.362], [3.101, 3.54, 26.142]]}, "run_times": ["r²SCAN+rVV10 relaxation of a strained layer in VASP, 2 runs (32 atoms): 638 to 1,366 s each on 16 vCPUs (AMD EPYC).", "r²SCAN and HSE06 levels of a strained layer in VASP, 2 runs (32 atoms): 1,143 to 1,935 s each on 16 vCPUs (AMD EPYC, Intel Xeon).", "r²SCAN levels of a strained layer, without and with spin–orbit coupling, in VASP, 2 runs (32 atoms): 364 to 1,033 s each on 16 vCPUs (AMD EPYC).", "r²SCAN relaxation of the superlattice in VASP, 2 runs (96 atoms): 944 to 1,115 s each on 60 vCPUs (AMD EPYC)."]}